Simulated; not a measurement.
{"formula": "K6Na14MgTl18", "space_group": "Pm-3", "property": "orbital make-up of the electronic states", "method": {"name": "r²SCAN, with Löwdin's projections of the states", "program": "our DFT code", "known_error": "In our tests on 61 crystals, our DFT code and VASP agreed within 0.05 eV on a centre and 1 point on a share nine times in ten, but another choice of orbitals often changes a share by 10 to 60% of itself, and typically moves a centre by 0.1 eV, or by 0.3 for an early metal's d and 0.7 for a metal's p."}, "notes": ["Our DFT code projects the states on free atoms' orbitals, made orthogonal by Löwdin's method, and our own script averages over energy, so counts and shares are approximate.", "A shell's centre is the mean energy of the middle 80% of its filled states, over all its element's atoms, and its marks are the means around their 10% and 90% points. Its count includes its share of the bonds, so a formally empty shell has one too.", "Energies are from the valence-band top, and states are counted down to −17 eV. A shell may have gaps between its marks, so its centre is a mean and needn't be a level. Weight in a distant band can pull a mark far out, and the centre too.", "The shares of the highest filled and the lowest empty state are means over any states that are degenerate with them. Those within 0.3 eV can differ, since a flatter band nearby can outweigh that state.", "The rest of the states lies in shells that aren't named, such as most elements' outer s, or in no orbital, as between the atoms. Most metals' empty p shells aren't projected on, so their neighbours' counts and shares take in part of that weight.", "These states are calculated without spin–orbit coupling, which would split Tl 6p, and could mix or swap the make-up of the band edges.", "The remaining notes are on the crystal's structure and ground state.", "With spin–orbit coupling a gap in r²SCAN is usually too narrow, so it needn't be nearer the real one than the gap without."], "caution": "The crystal's structure or ground state is in some doubt; see the notes after the results.", "structure": {"cell": {"a": 10.607}, "sites": [["K", "6f", 0.1878, 0, 0.5], ["Na", "6g", 0.3316, 0.5, 0], ["Na", "8i", 0.2812, 0.2812, 0.2812], ["Mg", "1a", 0, 0, 0], ["Tl", "6h", 0.2796, 0.5, 0.5], ["Tl", "12j", 0, 0.1547, 0.2535]], "relaxed_in": "r²SCAN", "starting_structure": "a calculated one from the Materials Project"}, "values": {"filled_shells": {"K 3p": {"electrons_per_atom": 6.0, "centre_eV": -15.62, "lower_mark_eV": -15.7, "upper_mark_eV": -15.6}, "Tl 6s": {"electrons_per_atom": 1.5, "centre_eV": -6.0, "lower_mark_eV": -8.3, "upper_mark_eV": -3.5}, "Tl 6p": {"electrons_per_atom": 2.2, "centre_eV": -1.68, "lower_mark_eV": -6.6, "upper_mark_eV": -0.3}}, "shares_within_0.3_eV_of_the_valence_band_top_percent": {"Tl 6p": 84, "Tl 6s": 9, "the rest": 7}, "shares_within_0.3_eV_of_the_conduction_band_bottom_percent": {"Tl 6p": 53, "Tl 6s": 17, "the rest": 30}, "shares_of_the_highest_filled_state_percent": {"Tl 6p": 89, "Tl 6s": 7, "the rest": 4}, "shares_of_the_lowest_empty_state_percent": {"Tl 6p": 70, "Tl 6s": 2, "the rest": 28}}, "ground_state": {"method": "r²SCAN", "program": "our DFT code", "energy_above_hull_meV_per_atom": 0, "magnetic_order": "none"}, "notes_on_the_results": {"notes": ["The highest energy at which K 3p holds most of the states is −15.56 eV, and the next band begins 3.50 eV above that.", "The remaining notes are on the crystal's structure and ground state.", "In r²SCAN, a gap as narrow as this crystal's is often half the real one, or less.", "Spin–orbit coupling takes the ground state's density of states at the Fermi level from 0.00 to 0.03 per eV per atom."]}, "run_times": {"this_property": ["Our DFT code, r²SCAN single point with density of states (39 atoms, 3×3×3 k-mesh, 6×6×6 k-mesh for the density of states): 1.9 min on 16 vCPUs (Intel Xeon)."]}}